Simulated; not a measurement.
{"formula": "C17H9Cl2NO3Pb", "space_group": "P-1", "property": "refractive index and optical absorption", "method": {"name": "r²SCAN+rVV10 by independent particles, moved to HSE06's gap, without excitons, local fields, phonons or spin–orbit coupling", "program": "dft", "known_error": "In our tests on 54 crystals with direct gaps over 1.2 eV, it missed the refractive index measured below the gap by 3% on average, while Abbe numbers were about a quarter too high, and absorption near the edge was often only half the measured."}, "notes": ["Local fields would lower the index and the absorption most for light polarised perpendicular to its chains. If p, d or f levels of Pb form a band edge, spin–orbit coupling mixes them, which can brighten a weak or forbidden transition, though not one that parity forbids, and can shrink the spread between polarisations.", "The onsets share the error of HSE06's gap. In our tests on 150 semiconductors to which it gave 1 to 4 eV, HSE06 missed the measured gap by 0.3 eV on average, and was up to about 1 eV too narrow in ionic ones.", "In our tests on five halides of Tl or Pb, HSE06's gap with the coupling was 0.4 to 1.0 eV narrower than the measured one.", "Coordinates of k are in the reciprocal axes of the conventional cell."], "caution": "The crystal's structure or ground state is in some doubt; see the notes after the results.", "values": {"refractive_index_at_long_wavelengths": 2.08, "electronic_permittivity": 4.32, "refractive_index_at_589_nm": 2.41, "refractive_index_at_589_nm_by_polarisation": {"at 26° from a": 1.77, "at 6° from c": 2.43, "at 19° from b": 2.89}, "birefringence_at_long_wavelengths": 0.611, "birefringence_at_589_nm": 1.121, "abbe_number": null, "onset_of_direct_absorption_at_1_per_μm_eV": 2.28, "onset_above_band_gap_eV": 0.01, "onset_of_direct_absorption_at_10_per_μm_eV": 2.32, "direct_absorption_at_589_nm_per_μm": 0, "efficiency_of_an_ideal_solar_cell_0.5_μm_thick_by_direct_absorption_percent": 16.8}, "structure": {"cell": {"a": 7.074, "b": 10.049, "c": 11.216, "alpha": 102.84, "beta": 102.18, "gamma": 99.56}, "sites": [["N", "2i", 0.2392, 0.3054, 0.1707], ["H", "2i", 0.036, 0.9217, 0.6254], ["H", "2i", 0.1442, 0.7814, 0.2194], ["H", "2i", 0.1736, 0.5789, 0.0543], ["H", "2i", 0.203, 0.3301, -0.009], ["H", "2i", 0.2575, 0.6203, 0.7247], ["H", "2i", 0.3249, 0.4749, 0.8657], ["H", "2i", 0.302, 0.9764, 0.6584], ["H", "2i", 0.3562, 0.1459, 0.5562], ["H", "2i", 0.3699, 0.2336, 0.7869], ["Pb", "2i", 0.3143, 0.0647, 0.1029], ["C", "2i", 0.1684, 0.7193, 0.2864], ["C", "2i", 0.1732, 0.7682, 0.4102], ["C", "2i", 0.1691, 0.8992, 0.5988], ["C", "2i", 0.188, 0.5181, 0.123], ["C", "2i", 0.1909, 0.5797, 0.2482], ["C", "2i", 0.2088, 0.3816, 0.088], ["C", "2i", 0.1998, 0.6875, 0.4985], ["C", "2i", 0.2208, 0.4981, 0.3371], ["C", "2i", 0.2282, 0.5526, 0.4677], ["C", "2i", 0.2482, 0.362, 0.2922], ["C", "2i", 0.2646, 0.4681, 0.556], ["C", "2i", 0.2762, 0.5165, 0.6854], ["C", "2i", 0.2957, 0.3322, 0.5118], ["C", "2i", 0.2973, 0.2769, 0.3806], ["C", "2i", 0.3137, 0.4323, 0.7661], ["C", "2i", 0.3321, 0.2485, 0.5951], ["C", "2i", 0.3399, 0.2971, 0.7216], ["O", "2i", 0.1518, 0.8954, 0.4688], ["O", "2i", 0.191, 0.7631, 0.6115], ["O", "2i", 0.3422, 0.1629, 0.3445], ["Cl", "2i", 0.0777, 0.0515, 0.8713], ["Cl", "2i", 0.3844, 0.7798, 0.9749]], "relaxed_in": "r²SCAN+rVV10", "starting_structure": "a measured one from the Crystallography Open Database"}, "ground_state": {"method": "r²SCAN+rVV10", "program": "dft", "energy_above_hull_meV_per_atom": 242, "magnetic_order": "none"}, "notes_on_the_results": {"notes": ["Every transition is moved up by 0.53 eV, which makes the least direct gap 2.28 eV, as in HSE06. That is also its band gap, to within 0.02 eV.", "The transition across r²SCAN+rVV10's least direct gap, at the zone-boundary point k = (0, 0, 0.5), is weak: its Kane energy 2|p|²/m is 0.44 eV, as a mean over polarisations. The first transition at that point whose mean Kane energy is 1 eV or more lies 1.97 eV higher. But absorption is strong just above that gap, so the transition across the least direct gap doesn't describe the edge.", "Some polarisation reaches 1 per μm at 2.28 eV, and at 2.58 eV all of them do, a spread of 0.30 eV. The first polarisation lies at 27° from b and the last nearly perpendicular to the ab plane, 89° apart.", "Up to 9 eV, the mean ε₂, smoothed by 0.1 eV, has 5 peaks, of which the lowest in energy and the most prominent are 4.7 at 2.8 eV, 2.5 at 3.6 eV, 4.4 at 4.8 eV and 3.5 at 7.2 eV.", "The mean index rises by 0.1745 from 656 to 486 nm, for an Abbe number of 8.1, which doesn't count, since the crystal absorbs at or near those wavelengths.", "Sunlight (AM1.5G) offers 9.4 mA/cm² above the band gap of 2.27 eV, of which a film 500 nm thick on a mirror, with no reflection at its front, absorbs 9.2. With only the radiative loss of a perfect absorber with that gap, a film's efficiency would be 16.8%.", "The remaining notes are on the crystal's structure and ground state.", "Its volume ends 5% smaller than in the measured structure from which it began. The calculation leaves out thermal and zero-point expansion.", "Spin–orbit coupling narrows the gap in r²SCAN+rVV10 little, if at all. In our tests on such compounds of Pb, Bi or Po, that gap was typically 20 to 30% narrower than HSE06's, which may itself be too wide."]}, "run_times": {"this_property": ["HSE06 single point with band energies (66 atoms, 12 k-points, bands at 6 k-points): 35 s on 32 vCPUs (AMD EPYC).", "r²SCAN+rVV10 single point with independent-particle optics (66 atoms, 30 k-points, 299 bands, k·p interpolation between the k-points): 72 s on 16 vCPUs (AMD EPYC).", "r²SCAN+rVV10 single point with independent-particle optics (66 atoms, 30 k-points, 1 k-point for the optics, 88 empty bands): 62 s on 16 vCPUs (Intel Xeon).", "Together these used 54 vCPU-minutes."]}}